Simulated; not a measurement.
{"formula": "Mg17IrZn11", "space_group": "Cm", "property": "electric field gradients and quadrupole couplings", "method": {"name": "r²SCAN", "program": "dft", "known_error": "In our tests on 74 crystals, 83 quadrupole couplings of various elements lay typically 10% from the measured ones, and within 25% four times in five, though small ones can be far off."}, "notes": ["Spin–orbit coupling is left out, which can move the gradients at and beside Ir. In our tests it moved some heavy elements' by next to nothing, and Bi's in Bi₂Se₃ by over half."], "caution": "Some of these results are doubtful; see the notes after them.", "structure": {"cell": {"a": 10.13, "b": 14.281, "c": 8.76, "beta": 124.81}, "sites": [["Mg", "2a", 0, 0, 0], ["Mg", "2a", 0.0167, 0, 0.6587], ["Mg", "2a", 0.3423, 0, 0.3487], ["Mg", "2a", 0.338, 0, 0.7231], ["Mg", "2a", 0.6117, 0, 0.3026], ["Mg", "4b", 0.0183, 0.3001, 0.3186], ["Mg", "4b", 0.0549, 0.3642, 0.0092], ["Mg", "4b", 0.214, 0.1994, 0.6907], ["Mg", "4b", 0.333, 0.3332, 0.0026], ["Mg", "4b", 0.3499, 0.3374, 0.4173], ["Mg", "4b", 0.4717, 0.1515, 0.6252], ["Ir", "2a", 0.6533, 0, 0.8381], ["Zn", "2a", 0.8236, 0, 0.191], ["Zn", "4b", 0.0096, 0.1842, 0.8235], ["Zn", "4b", 0.099, 0.0928, 0.3764], ["Zn", "4b", 0.1858, 0.1825, 0.1919], ["Zn", "4b", 0.283, 0.0903, 1.0086], ["Zn", "4b", 0.2418, 0.408, 0.6487]], "relaxed_in": "r²SCAN", "starting_structure": "a calculated one from the Alexandria database"}, "values": {"sites": null}, "ground_state": {"method": "r²SCAN", "program": "dft", "energy_above_hull_meV_per_atom": 33, "magnetic_order": "none"}, "notes_on_the_results": {"notes": ["The gradients are for atoms at rest. Vzz is the tensor's principal value of largest size, in 10²¹ V/m², and η its asymmetry. C_Q is the size of eQVzz/h, for ¹⁹¹Ir, which has spin 3/2 and Q = +816 mb (Stone, IAEA, INDC(NDS)-0833, 2021). A site's number counts its element's sites in the structure's order. None is given as a value, since a gradient at Ir didn't settle.", "The gradient at Ir didn't settle, since its Vzz of about +3.40 changes by 0.94 on a coarser mesh of k-points.", "Vzz at other sites: Mg1 −0.95, Mg2 +0.69, Mg3 +0.78, Mg4 −1.36, Mg5 −0.54, Mg6 +0.38 (with η = 0.86, so of unsure sign), Mg7 −1.01, Mg8 +0.61, Mg9 −1.31 (with η = 0.81, so of unsure sign), Mg10 +0.51, Mg11 −1.26, Zn1 −5.73, Zn2 −0.65, Zn3 +0.58, Zn4 +0.55, Zn5 −0.94, Zn6 −4.75. Vzz at Zn4 is unsure, since it changes much with the k-points.", "At another element's site that isn't called unsure, a coarser mesh of k-points may change the gradient by up to a quarter, or by 0.04 × 10²¹ V/m² where it is small."]}, "run_times": {"this_property": ["r²SCAN single point with electric field gradients, 2 runs (29 atoms, 800 eV cutoff): 67 s (96 k-points) and 5.2 min (200 k-points) on 16 vCPUs."]}}